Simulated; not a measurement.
{"formula": "Tl2SnF4", "space_group": "P2_1/m", "property": "effective masses", "method": {"name": "r²SCAN without spin–orbit coupling or phonons, as the bare bands' conductivity masses, averaged over each edge's carriers at 300 K", "program": "The DFT code and BoltzTraP2 26.3.1", "known_error": "In our tests against HSE06 with spin–orbit coupling, r²SCAN's mean masses were 8% off for the electrons of 12 semiconductors and 13% off for the holes of nine, which were mostly too light."}, "notes": ["A carrier's mass is the harmonic mean over directions.", "The distance to the next band is the least at one k-point, among the states within 0.1 eV of the edge.", "Spin–orbit coupling on its heavy atoms can change the masses markedly.", "Coordinates of k are in the reciprocal axes of the conventional cell.", "The remaining notes are on the crystal's structure and ground state.", "Without spin–orbit coupling, the gap in r²SCAN of a halide of Tl or Pb is typically about 10% too narrow."], "structure": {"cell": {"a": 6.515, "b": 6.106, "c": 7.936, "beta": 115.44}, "sites": [["Tl", "2e", 0.1066, 0.25, 0.1611], ["Tl", "2e", 0.7581, 0.25, 0.5137], ["Sn", "2e", 0.3958, 0.25, 0.8444], ["F", "2e", 0.3387, 0.25, 0.571], ["F", "2e", 0.7602, 0.25, 0.8512], ["F", "4f", 0.1294, 0.0136, 0.74]], "relaxed_in": "r²SCAN", "starting_structure": "a calculated one from the Alexandria database"}, "values": {"electron_mass_mₑ": 0.89, "electron_masses_by_direction_mₑ": {"along b": 0.4, "at 9° from the normal to the bc plane": 1.7, "at 9° from c": 3.6}, "electron_density_of_states_mass_mₑ": 1.3, "effective_density_of_conduction_states_at_300_K_per_cm3": 3.6e+19, "conduction_bottom_at": "Γ", "distance_to_the_next_conduction_band_eV": 0.58, "hole_mass_mₑ": 1.2, "hole_masses_by_direction_mₑ": {"along b": 0.54, "along a": 2.4, "normal to the ab plane": 6.4}, "hole_density_of_states_mass_mₑ": 1.9, "effective_density_of_valence_states_at_300_K_per_cm3": 6.6e+19, "valence_top_at": "zone-boundary point k = (0.5, 0, −0.5)", "distance_to_the_next_valence_band_eV": 1.0}, "ground_state": {"method": "r²SCAN", "program": "dft", "energy_above_hull_meV_per_atom": 43, "magnetic_order": "none"}, "run_times": {"this_property": ["r²SCAN single point with band energies, 5 runs (14 atoms, 36 k-points): from 7 s (bands at 63 k-points) to 15 s (bands at 320 k-points) on 16 vCPUs (Intel Xeon), summing to 63 s.", "r²SCAN single point with band energies (14 atoms, 36 k-points, bands at 5 k-points): 9 s on 4 vCPUs (Intel Xeon).", "BoltzTraP2, band interpolation and Boltzmann transport (14 atoms, 3 bands, 575 irreducible k-points): 17 s on 4 vCPUs (AMD EPYC).", "Together these used 19 vCPU-minutes."]}}